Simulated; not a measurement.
{"formula": "Ni2PtGe", "space_group": "I4/mcm", "property": "optical response and colour of a metal", "method": {"name": "r²SCAN", "program": "dft", "known_error": "In our tests on 21 metals, its reflectance near 633 nm missed the measured one by 4 percentage points in the median, but by 19 to 28 in copper, TiN and AuAl₂, and in an earlier test by 38 in VN."}, "notes": ["The spectrum is that of independent particles, without local fields or spin–orbit coupling. The free electrons' damping isn't calculated, but taken as 0.1 eV. The transitions between bands are smeared by 0.1 eV, and their lifetimes, which would smooth peaks and dips, are left out.", "A reflectance is a flat surface's at normal incidence, and the colour is that of its mirror reflection in daylight. They and ε are means over polarisations. The film is free-standing and has that mean ε, and the sunlight is AM1.5G. The sphere is far smaller than the wavelength, and a value for a range is a mean over photon energy.", "The lowest plasmon is taken as the first energy at which ε₁ rises through zero with an ε₂ under 2, or under 5 if that zero is sharp. The strongest peak of energy loss can lie far higher. Over 8 eV ε₁ often grazes zero, so the plasmon can be many eV wide, and another zero could have counted. Its energy hasn't been tested against measurement."], "structure": {"cell": {"a": 5.203, "c": 7.424}, "sites": [["Ni", "8h", 0.2087, 0.7087, 0], ["Pt", "4a", 0, 0, 0.25], ["Ge", "4b", 0, 0.5, 0.25]], "relaxed_in": "r²SCAN", "starting_structure": "a calculated one, made by putting other elements into a structure from the Materials Project or the Crystallography Open Database and relaxing it with the learned potential PET-OMat"}, "values": {"unscreened_plasma_energy_of_free_electrons_eV": 1.99, "least_unscreened_plasma_energy_over_polarisations_eV": 1.83, "polarisation_of_plasmon_and_onset": "across c", "lowest_plasmon_eV": 17.87, "interband_onset_eV": null, "reflectance_percent": {"450 nm": 56, "550 nm": 64, "633 nm": 65, "650 nm": 66}, "permittivity_at_633_nm": {"ε1": -8.0, "ε2": 32}, "interband_ε2": {"0.5 eV": 53, "0.75 eV": 44, "1 eV": 54, "1.25 eV": 49, "1.5 eV": 53, "2 eV": 31, "3 eV": 14, "5 eV": 8.0}, "plasmonic_quality_−ε1/ε2_at_633_nm": 0.25, "colour_CIELAB": {"L*": 84, "a*": -1, "b*": 6, "C*": 6}, "sunlight_absorbed_by_an_opaque_piece_percent": 37, "daylight_through_a_10_nm_film_percent": 17, "width_of_hyperbolic_range_eV": 0.0, "absorption_of_a_small_sphere_in_water_um2_per_um3": {"400 to 700 nm": 14, "700 to 1350 nm": 2.6}, "mean_interband_ε2_from_800_to_2500_nm": 50}, "ground_state": {"method": "r²SCAN", "program": "dft", "energy_above_hull_meV_per_atom": 9, "magnetic_order": "none"}, "notes_on_the_results": {"notes": ["The free electrons' plasma energy is 1.99 eV (2.1 across c and 1.8 along c). The plasmon is given for light polarised across c, where the crystal conducts best. That polarisation's ε₁ first rises through zero at 0.18 eV, but with an ε₂ of 134 that is too damped to count as a plasmon. The lowest zero that is sharp, or has little loss, is the plasmon at 17.87 eV.", "Up to 8 eV, the mean ε₂ of the transitions between bands has a local peak of 54 at 1.4 eV. For light polarised across c, the ε₂ of the transitions between bands is already over 1 at 0.3 eV, the lowest energy that is looked at, so no onset is given. A clear window, in which it stays under 1 just above the plasmon, is looked for only where the plasmon lies under 5 eV.", "At 633 nm, depending on the polarisation, it reflects 64% across c and 68% along c, a contrast of 4 points.", "The absorption of a small sphere of it in water has no strong, clear peak between 0.5 and 5 eV, but rises to 61 μm² per μm³ by 5 eV. The sphere's plasmon needs ε₁ near −3.5 and a small ε₂.", "From 6.53 eV to 7.09 eV, ε₁ is negative for one polarisation and positive for another, and that is the widest of several such stretches. But to count as hyperbolic it has to be larger in size than ε₂ in both, and no such range is 0.05 eV wide. Within that stretch it comes nearest at 6.80 eV, where ε is −1.7 + 6.9i across c and 0.72 + 5.3i along c."]}, "run_times": {"this_property": ["r²SCAN single point with independent-particle optics (8 atoms, 600 k-points, 133 bands, k·p interpolation between the k-points): 68 s on 4 vCPUs (AMD EPYC)."]}}